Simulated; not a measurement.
{"formula": "TeSO4", "space_group": "Ima2", "property": "Seebeck coefficient against doping and temperature", "of": {"carriers": "holes"}, "method": {"name": "Boltzmann equation at a constant relaxation time, on HSE06's bands with spin–orbit coupling, as our own script fitted them to its levels and r²SCAN's", "program": "The DFT code and BoltzTraP2 26.3.1", "known_error": "In our only tests with gaps over 1 eV in r²SCAN, on three oxides and TiCoSb, whose gaps reach 2.2 eV, it fell short of all 14 measured coefficients, typically by a third."}, "notes": ["BoltzTraP2 interpolated the bands from 467 k-points that symmetry leaves distinct, and misses further points near the edges by about 1 meV.", "Each mass is that of one parabolic band with as many holes and the same conductivity or Seebeck coefficient.", "The values without an axis are for grains of all orientations side by side.", "While one sign of carrier conducts, the coefficient depends on how the relaxation time changes with energy, and not on its length. The second set of values has scattering in proportion to the density of states, which in doped crystals missed measurements by more, nearly always falling short, and sometimes had the wrong sign.", "Doping only moves the Fermi level in the static crystal's bands, which is crude at 10²¹ per cm³. Phonon drag and polarons are left out, and whether the crystal can be so doped or so heated isn't calculated.", "The remaining notes are on the crystal's structure and ground state.", "The gap in r²SCAN is typically 20 to 30% too narrow, by our tests.", "With spin–orbit coupling a gap in r²SCAN is usually too narrow, so it needn't be nearer the real one than the gap without."], "caution": "Some of these results are doubtful; see the notes after them.", "values": {"net_doping_per_cm3": [1e+18, 1e+19, 1e+20, 1e+21], "seebeck_coefficient_microvolt_per_K": {"300 K": [722, 524, 327, 135], "600 K": [781, 582, 384, 185], "900 K": [806, 608, 409, 208]}, "seebeck_coefficient_with_scattering_by_density_of_states_microvolt_per_K": {"300 K": [707, 509, 316, 143], "600 K": [782, 584, 386, 188], "900 K": [808, 610, 412, 211]}, "seebeck_coefficient_by_axis_microvolt_per_K": {"a": {"300 K": [760, 562, 364, 164], "600 K": [813, 615, 416, 213], "900 K": [836, 638, 439, 236]}, "b": {"300 K": [664, 466, 268, 85], "600 K": [739, 540, 343, 156], "900 K": [782, 583, 385, 192]}, "c": {"300 K": [721, 522, 324, 127], "600 K": [766, 567, 369, 166], "900 K": [783, 585, 386, 182]}}, "conductivity_over_relaxation_time_1e18_per_ohm_m_s": {"300 K": [0.0073, 0.073, 0.72, 7.1], "600 K": [0.0072, 0.072, 0.72, 7.2], "900 K": [0.007, 0.07, 0.7, 7.0]}, "conductivity_over_relaxation_time_by_axis_1e18_per_ohm_m_s": {"a": {"300 K": [0.0062, 0.062, 0.63, 7.5], "600 K": [0.0082, 0.082, 0.83, 9.0], "900 K": [0.0093, 0.093, 0.93, 9.8]}, "b": {"300 K": [0.0038, 0.037, 0.36, 2.4], "600 K": [0.0024, 0.024, 0.24, 2.0], "900 K": [0.002, 0.02, 0.2, 1.8]}, "c": {"300 K": [0.012, 0.12, 1.2, 12], "600 K": [0.011, 0.11, 1.1, 11], "900 K": [0.0098, 0.098, 0.97, 9.3]}}, "fermi_level_below_the_valence_band_top_eV": {"300 K": [-0.16, -0.1, -0.04, 0.05], "600 K": [-0.36, -0.24, -0.12, 0.02], "900 K": [-0.57, -0.39, -0.21, -0.01]}, "conductivity_mass_in_electron_masses": {"300 K": [3.9, 3.9, 3.9, 4.0], "600 K": [3.9, 3.9, 3.9, 3.9], "900 K": [4.0, 4.0, 4.0, 4.0]}, "seebeck_mass_in_electron_masses": {"300 K": [5.9, 5.9, 5.8, 5.3], "600 K": [4.6, 4.6, 4.6, 4.2], "900 K": [3.8, 3.8, 3.7, 3.4]}, "highest_power_factor_over_relaxation_time_1e10_W_per_m_K2_s": {"300 K": 13, "600 K": 25, "900 K": 30}, "doping_at_that_power_factor_per_cm3": {"300 K": 7e+20, "600 K": 1e+21, "900 K": 1e+21}, "seebeck_coefficient_at_that_power_factor_microvolt_per_K": {"300 K": 166, "600 K": 185, "900 K": 208}, "gap_of_these_bands_eV": 4.14}, "structure": {"cell": {"a": 6.582, "b": 12.259, "c": 4.478}, "sites": [["Te", "4b", 0.25, 0.1373, 0], ["S", "4b", 0.25, 0.6253, 0.2722], ["O", "4b", 0.25, 0.2012, 0.6138], ["O", "4b", 0.25, 0.5056, 0.1798], ["O", "8c", 0.072, 0.636, 0.5011]], "relaxed_in": "r²SCAN", "starting_structure": "a guess, made by putting other elements into another crystal's structure, and relaxing or resizing it with learned potentials"}, "ground_state": {"method": "r²SCAN", "program": "dft", "energy_above_hull_meV_per_atom": 92, "magnetic_order": "none"}, "notes_on_the_results": {"notes": ["The bands are r²SCAN's, corrected by a fit to HSE06's own levels at 41 k-points. Near the edges the fit misses a point that is left out of it by about 2 meV, on average.", "The bands have a gap of 4.14 eV, against a gap of 3.32 eV in r²SCAN with spin–orbit coupling.", "Within 0.3 eV of their top, the valence bands have maxima at the zone-boundary point k = (0, 0.5, 0.5) (2 valleys). Here k is in the reciprocal axes of the conventional cell. Valleys with a barrier of under 15 meV between them count as one.", "The highest power factor is sought among the dopings of 10¹⁷ to 10²¹ per cm³ that give the coefficient the carriers' own sign, and leave the Fermi level within 0.5 eV of the gap. At 600 and 900 K it is still rising at one of those limits."]}, "run_times": {"this_property": ["r²SCAN+SOC single point with band energies, 9 runs (12 atoms, 48 k-points): from 8 s (bands at 6 k-points) to 38 s (bands at 85 k-points) on 16 vCPUs (AMD EPYC), summing to 3.0 min.", "Gaussian-process model of a hybrid's correction to the bands, 3 runs: 2 to 3 s each on 4 vCPUs (AMD EPYC), summing to 8 s.", "HSE06+SOC single point with band energies, 2 runs (12 atoms, 32 k-points, light settings): 90 s (bands at 12 k-points) and 2.2 min (bands at 18 k-points) on 16 vCPUs (AMD EPYC).", "BoltzTraP2, band interpolation and Boltzmann transport (12 atoms, 16 bands, 467 irreducible k-points): 25 s on 4 vCPUs (AMD EPYC).", "BoltzTraP2, band interpolation and search for valleys (12 atoms, 16 bands, 467 irreducible k-points): 18 s on 4 vCPUs (AMD EPYC).", "Together these used 1.8 vCPU-hours."]}}